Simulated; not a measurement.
{"formula": "CsCaPS4", "space_group": "P2_1/m", "property": "band gap", "method": {"name": "HSE06, without phonons or spin–orbit coupling, but for the values that name the coupling", "program": "dft", "known_error": "In our tests on 150 semiconductors to which it gave 1 to 4 eV, HSE06 missed the measured gap by 0.3 eV on average, and was up to about 1 eV too narrow in ionic ones."}, "notes": ["HSE06's band edges were sought on its k-mesh, at points where the ground state's bands lie at or near their edges, and where its own levels pointed to a narrower gap. So a place that symmetry doesn't fix is usually taken from those bands, and is only rough.", "Coordinates of k are in the reciprocal axes of the conventional cell."], "structure": {"cell": {"a": 6.349, "b": 6.716, "c": 9.302, "beta": 109.45}, "sites": [["Cs", "2e", 0.216, 0.25, 0.4295], ["Ca", "2e", 0.2693, 0.25, 0.9574], ["P", "2e", 0.6962, 0.25, 0.8273], ["S", "2e", 0.8898, 0.25, 0.0515], ["S", "2e", 0.8859, 0.25, 0.6887], ["S", "4f", 0.5097, 0.506, 0.2117]], "relaxed_in": "r²SCAN+rVV10", "starting_structure": "a calculated one from the Alexandria database"}, "values": {"band_gap_eV": 3.79, "gap_type": "indirect", "valence_top_at": "near k = (0.25, 0, −0.36)", "conduction_bottom_at": "zone-boundary point k = (0.5, 0, 0)", "least_direct_gap_eV": 3.88, "least_direct_gap_at": "zone-boundary point k = (0.5, 0, 0)", "band_gap_with_spin_orbit_eV": 3.79}, "ground_state": {"method": "r²SCAN+rVV10", "program": "dft", "energy_above_hull_meV_per_atom": 0, "band_gap_eV": 3.05, "magnetic_order": "none"}, "notes_on_the_results": {"notes": ["Spin–orbit coupling doesn't change the gap in r²SCAN on this structure, and so is taken not to change HSE06's."]}, "run_times": {"this_property": ["HSE06 single point with band energies (14 atoms, 18 k-points, bands at 7 k-points): 16 s on 16 vCPUs (Intel Xeon).", "r²SCAN single point (14 atoms, 24 k-points): 9 s on 4 vCPUs (Intel Xeon).", "r²SCAN single point (14 atoms, 120 k-points): 9 s on 16 vCPUs (AMD EPYC).", "r²SCAN single point with band energies, 2 runs (14 atoms, 24 k-points): 8 s (bands at 45 k-points) and 13 s (bands at 86 k-points) on 16 vCPUs (AMD EPYC).", "r²SCAN+SOC single point with band energies (14 atoms, 24 k-points, with a search for the band edges over many further k-points): 18 s on 16 vCPUs (AMD EPYC).", "Together these used 18 vCPU-minutes.", "Of these, the runs added for a study of the band edges with spin–orbit coupling (methods run: r²SCAN, r²SCAN+SOC) used 13 vCPU-minutes.", "A calculation may also rest on runs that weren't added for it."]}}